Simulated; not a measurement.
{"formula": "Ca8Fe5Al3O20", "space_group": "P1", "property": "effective masses", "method": {"name": "r²SCAN+U without spin–orbit coupling or phonons, as the bare bands' conductivity masses, averaged over each edge's carriers at 300 K", "program": "The DFT code and BoltzTraP2 26.3.1"}, "notes": ["A carrier's mass is the harmonic mean over directions.", "The distance to the next band is the least at one k-point, among the states within 0.1 eV of the edge.", "The moments are held in their order, which a real crystal may have lost at 300 K. Another order, even of nearly the same energy, can halve or double a heavy mass.", "Values are capped at 50 mₑ. A heavier mass is only rough, and the interpolation's noise can make it far too light.", "These masses can depend strongly on the U, and with the same U two codes differed by a quarter in one of our tests. Real carriers in such a crystal may hop as small polarons, which are left out.", "The remaining notes are on the crystal's structure and ground state.", "In our tests on oxides, the gap in r²SCAN with a U missed measured ones by 0.5 eV on average, and was about as often too wide as too narrow.", "r²SCAN+U can choose the wrong magnetic order, or give one to a crystal that really has none."], "caution": "Some of these results are doubtful; see the notes after them.", "values": {"electron_mass_mₑ": "over 50", "electron_masses_by_direction_mₑ": {"at 15° from the normal to the ab plane": 47, "at 23° from the normal to the bc plane": "over 50", "at 16° from [1−10]": "over 50"}, "electron_density_of_states_mass_mₑ": 20, "effective_density_of_conduction_states_at_300_K_per_cm3": 2.3e+21, "distance_to_the_next_conduction_band_of_its_spin_eV": 0.01, "hole_mass_mₑ": 2.8, "hole_masses_by_direction_mₑ": {"along c": 1.0, "along a": 15, "normal to the ac plane": "over 50"}, "hole_density_of_states_mass_mₑ": 5.6, "effective_density_of_valence_states_at_300_K_per_cm3": 3.3e+20, "distance_to_the_next_valence_band_of_its_spin_eV": 0.22}, "structure": {"cell": {"a": 5.428, "b": 8.341, "c": 10.579, "alpha": 108.48, "beta": 90.01, "gamma": 108.91}, "sites": [["Ca", "1a", 0, 0, 0], ["Ca", "1a", 0.0006, 0.9999, 0.4967], ["Ca", "1a", 0.2901, 0.5787, 0.1437], ["Ca", "1a", 0.2916, 0.5797, 0.6435], ["Ca", "1a", 0.5425, 0.9992, 0.7483], ["Ca", "1a", 0.5445, 1.0004, 0.2492], ["Ca", "1a", 0.8333, 0.5791, 0.3905], ["Ca", "1a", 0.8347, 0.5789, 0.8957], ["Fe", "1a", 0.231, 0.2893, 0.2971], ["Fe", "1a", 0.2341, 0.2934, 0.799], ["Fe", "1a", 0.6006, 0.2864, 0.5463], ["Fe", "1a", 0.603, 0.2889, 0.048], ["Fe", "1a", 0.917, 0.7891, 0.7001], ["Al", "1a", 0.4168, 0.789, 0.4457], ["Al", "1a", 0.4175, 0.79, 0.9541], ["Al", "1a", 0.9173, 0.7899, 0.1995], ["O", "1a", 0.1749, 0.8104, 0.081], ["O", "1a", 0.1784, 0.8092, 0.328], ["O", "1a", 0.1835, 0.8117, 0.5754], ["O", "1a", 0.19, 0.8136, 0.835], ["O", "1a", 0.225, 0.519, 0.3862], ["O", "1a", 0.2285, 0.521, 0.8941], ["O", "1a", 0.2794, 0.2889, 0.118], ["O", "1a", 0.2795, 0.2896, 0.6185], ["O", "1a", 0.5551, 0.2911, 0.3683], ["O", "1a", 0.5546, 0.2884, 0.8686], ["O", "1a", 0.6064, 0.0571, 0.5207], ["O", "1a", 0.6089, 0.061, 0.0293], ["O", "1a", 0.6453, 0.7665, 0.8233], ["O", "1a", 0.6498, 0.7653, 0.5638], ["O", "1a", 0.6551, 0.7689, 0.3178], ["O", "1a", 0.6605, 0.7703, 0.071], ["O", "1a", 0.8354, 0.5198, 0.139], ["O", "1a", 0.8408, 0.509, 0.6419], ["O", "1a", 0.9937, 0.0694, 0.7802], ["O", "1a", 0.9989, 0.0595, 0.2755]], "relaxed_in": "r²SCAN+U (U = 2.5 eV on Fe)", "starting_structure": "a calculated one from the Materials Project"}, "ground_state": {"method": "r²SCAN+U", "program": "dft", "energy_above_hull_meV_per_atom": 13, "magnetic_order": "antiferromagnetic"}, "notes_on_the_results": {"notes": ["Electrons: 47.3 mₑ at 15° from the normal to the ab plane, 170 at 23° from the normal to the bc plane and 1400 at 16° from [1−10], with a harmonic mean of 110. Their density-of-states mass, with all bands and valleys, is 20.1 mₑ. At the edge's own wavevector, the next band of its spin lies 0.03 eV higher. Among the states within 0.1 eV of the edge, that vertical distance falls to about 0.01 eV.", "Holes: 1.00 mₑ along c, 14.9 along a and 2100 normal to the ac plane, with a harmonic mean of 2.80. Their density-of-states mass, with all bands and valleys, is 5.61 mₑ. At the edge's own wavevector, the next band of its spin lies 0.22 eV lower. Among the states within 0.1 eV of the edge, that vertical distance is no smaller.", "The magnetic cell is twice as large as the crystal's primitive cell. That folds the bands, so the next band can be the same one, brought from another wavevector."], "on_the_method": {"known_error": "We have no test on magnets or on bands as narrow as its electrons', whose masses depend strongly on the functional and the U, and whose real carriers often hop as small polarons."}}, "run_times": {"this_property": ["r²SCAN+U single point with band energies, 8 runs (72 atoms, 60 k-points, spin-polarised): from 4.0 min (bands at 1 k-point) to 17 min (bands at 160 k-points) on 16 vCPUs, summing to 89 min.", "BoltzTraP2, band interpolation and Boltzmann transport (72 atoms, 42 bands, 295 irreducible k-points): 7 s on 4 vCPUs (AMD EPYC).", "Together these used 24 vCPU-hours."]}}